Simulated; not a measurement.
{"formula": "Y2O3", "space_group": "Ia-3", "property": "the elastic constants, and the bulk, shear and Young's moduli", "method": {"name": "small strains, starting from the crystal as relaxed in vdW-DF-cx", "program": "VASP 6.6.1", "run_in": "vdW-DF-cx", "as_run": ["VASP strained the relaxed crystal, in vdW-DF-cx."], "in_general": "The cell is strained slightly along each independent direction, its atoms are relaxed, and the elastic constants are read from the stresses, in the ground state's own method and magnetic order. The moduli are Hill's means for a dense polycrystal at 0 K. They say how a perfect crystal gives at first, and nothing of when it yields or breaks. Our DFT code, VASP or ABINIT gives the forces and stresses, and our own scripts fit the constants to them. Outside our DFT code they also relax the atoms, and they correct VASP's stress for its cutoff."}, "notes": ["VASP strained the relaxed crystal, in vdW-DF-cx."], "structure": {"cell": {"a": 10.572}, "sites": [["Y", "8a", 0, 0, 0], ["Y", "24d", 0.2841, 0, 0.25], ["O", "48e", 0.0978, 0.1408, 0.6302]], "relaxed_in": "vdW-DF-cx", "starting_structure": "a measured one from the Crystallography Open Database"}, "values": {"bulk_modulus_in_GPa": 148, "shear_modulus_in_GPa": 67, "Young's_modulus_in_GPa": 174}, "notes_on_the_results": {"notes": ["Elastic constants in GPa (atoms relaxed under strains of about 1%): C₁₁ = 218, C₁₂ = 113, C₄₄ = 78.3.", "A polycrystal, by Hill's mean: bulk modulus 148 GPa, shear modulus 66.9 GPa, Young's modulus 174 GPa, Poisson's ratio 0.30."]}, "run_times": {"this_calculation": ["The learned potential PET-OMat, finite-difference Hessian to precondition DFT's relaxation, 3 runs (40 atoms): 10 to 13 s each on 4 vCPUs (Intel Xeon), summing to 35 s.", "VASP, vdW-DF-cx relaxation in a fixed cell for the elastic constants, 3 runs (40 atoms, 32 k-points): from 8.7 min (3 steps) to 3.5 h (14 steps) on 32 vCPUs, summing to 4.8 h.", "Together these used 153 vCPU-hours."]}}